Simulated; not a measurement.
{"formula": "C19H21NO3", "space_group": "P1", "property": "orbital make-up of the electronic states", "method": {"name": "r²SCAN+rVV10, with Löwdin's projections of the states", "program": "our DFT code", "known_error": "In our tests on 61 crystals, our DFT code and VASP agreed within 0.05 eV on a centre and 1 point on a share nine times in ten, but another choice of orbitals often changes a share by 10 to 60% of itself, and typically moves a centre by 0.1 eV, or by 0.3 for an early metal's d and 0.7 for a metal's p."}, "notes": ["Our DFT code projects the states on free atoms' orbitals, made orthogonal by Löwdin's method, and our own script averages over energy, so counts and shares are approximate.", "A shell's centre is the mean energy of the middle 80% of its filled states, over all its element's atoms, and its marks are the means around their 10% and 90% points. Its count includes its share of the bonds, so a formally empty shell has one too.", "Energies are from the valence-band top, and states are counted down to −12 eV. A shell may have gaps between its marks, so its centre is a mean and needn't be a level. Weight in a distant band can pull a mark far out, and the centre too.", "The shares of the highest filled and the lowest empty state are means over any states that are degenerate with them. Those within 0.3 eV can differ, since a flatter band nearby can outweigh that state.", "The rest of the states lies in shells that aren't named, such as most elements' outer s, or in no orbital, as between the atoms.", "The remaining notes are on the crystal's structure and ground state.", "In a crystal of molecules, the gap in r²SCAN+rVV10 was typically 35 to 45% narrower than by G₀W₀ in our tests."], "caution": "Some of these results are doubtful; see the notes after them.", "values": {"filled_shells": {"C 2p": {"electrons_per_atom": 2.8, "centre_eV": -4.68, "lower_mark_eV": -9.1, "upper_mark_eV": -1.0}, "H 1s": {"electrons_per_atom": 0.7, "centre_eV": -5.34, "lower_mark_eV": -10.0, "upper_mark_eV": -2.6}, "O 2p": {"electrons_per_atom": 4.5, "centre_eV": -3.7, "lower_mark_eV": -7.8, "upper_mark_eV": -0.6}, "N 2p": {"electrons_per_atom": 3.4, "centre_eV": -5.12, "lower_mark_eV": -10.9, "upper_mark_eV": -0.6}}, "shares_within_0.3_eV_of_the_valence_band_top_percent": {"C 2p": 67, "O 2p": 27, "H 1s": 3, "N 2p": 1, "the rest": 1}, "shares_within_0.3_eV_of_the_conduction_band_bottom_percent": {"C 2p": 89, "H 1s": 2, "O 2p": 1, "the rest": 8}, "shares_of_the_highest_filled_state_percent": {"C 2p": 64, "O 2p": 30, "H 1s": 3, "N 2p": 1, "the rest": 1}, "shares_of_the_lowest_empty_state_percent": {"C 2p": 89, "H 1s": 2, "N 2p": 1, "the rest": 8}}, "structure": {"cell": {"a": 6.753, "b": 7.622, "c": 8.042, "alpha": 112.77, "beta": 92.1, "gamma": 97.28}, "sites": [["C", "1a", 0, 0, 0], ["C", "1a", 0.0043, 0.0628, 0.203], ["C", "1a", 0.0113, 0.5831, 0.0585], ["C", "1a", 0.0309, 0.1809, 0.58], ["C", "1a", 0.0593, 0.7969, 0.8962], ["C", "1a", 0.0816, 0.7714, 0.7008], ["C", "1a", 0.1674, 0.1932, 0.3119], ["C", "1a", 0.1802, 0.2536, 0.4991], ["C", "1a", 0.2583, 0.7826, 0.9838], ["C", "1a", 0.3678, 0.6179, 0.1723], ["C", "1a", 0.3975, 0.7097, 0.3593], ["C", "1a", 0.4699, 0.4641, 0.0795], ["C", "1a", 0.524, 0.219, 0.8032], ["C", "1a", 0.5292, 0.6511, 0.4577], ["C", "1a", 0.6029, 0.4058, 0.1776], ["C", "1a", 0.6313, 0.4998, 0.3656], ["C", "1a", 0.8507, -0.0034, 0.2859], ["C", "1a", 0.8659, 0.0536, 0.4729], ["C", "1a", 0.9122, 0.6335, 0.9117], ["H", "1a", 0.0001, 0.4277, 0.0212], ["H", "1a", 0.0431, 0.223, 0.7256], ["H", "1a", 0.1114, 0.1018, 0.9739], ["H", "1a", 0.1242, 0.6315, 0.6219], ["H", "1a", 0.1969, 0.8834, 0.6967], ["H", "1a", 0.2858, 0.248, 0.2493], ["H", "1a", 0.3061, 0.3581, 0.5815], ["H", "1a", 0.3138, 0.8263, 0.4258], ["H", "1a", 0.4735, 0.1728, 0.6608], ["H", "1a", 0.4825, 0.1029, 0.8489], ["H", "1a", 0.5504, 0.7224, 0.6044], ["H", "1a", 0.6864, 0.2598, 0.8237], ["H", "1a", 0.6814, 0.2859, 0.1093], ["H", "1a", 0.7028, 0.9466, 0.9572], ["H", "1a", 0.734, 0.4509, 0.4394], ["H", "1a", 0.7176, 0.9008, 0.2063], ["H", "1a", 0.749, -0.0033, 0.5352], ["H", "1a", 0.763, 0.671, 0.9415], ["H", "1a", 0.8942, 0.5096, 0.7822], ["H", "1a", 0.9505, 0.6448, 0.1893], ["H", "1a", 0.9409, 0.7833, 0.638], ["O", "1a", 0.4264, 0.3802, 0.8977], ["O", "1a", 0.4246, 0.8646, 0.975], ["O", "1a", 0.8144, 0.0128, 0.9205], ["N", "1a", 0.2215, 0.6664, 0.0734]], "relaxed_in": "r²SCAN+rVV10", "starting_structure": "a measured one from the Crystallography Open Database"}, "ground_state": {"method": "r²SCAN+rVV10", "program": "our DFT code", "energy_above_hull_meV_per_atom": 167, "magnetic_order": "none"}, "notes_on_the_results": {"notes": ["What a shell has below the lowest energy that is counted, as in the 2s bands of N, O and F, is left out, so its count can be short. That limit may run through a band here, so the marks and centres of N 2p may depend on it."]}, "run_times": {"this_property": ["Our DFT code, r²SCAN+rVV10 single point with density of states (44 atoms, 4×4×4 k-mesh, 576-point k-mesh for the density of states): 2.4 min on 16 vCPUs (AMD EPYC)."]}}